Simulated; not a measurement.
{"formula": "PdSe6Br2", "space_group": "P-1", "property": "relaxed structure and formation energy", "method": {"name": "r²SCAN+rVV10", "program": "dft", "known_error": "On crystals of molecules or chains in our tests, it missed measured formation enthalpies by 0.07 eV per atom and volumes by 3% on average. Its competing phases and elements may have used any of our builds. Put on one zero, their energies agreed within 0.13 meV per atom in nine of ten, but about one magnetic run in fifty ended in another state."}, "notes": ["The hull is built from a list of measured and predicted phases of these elements, in the same method. Most of those were relaxed by a learned potential and then loosely by DFT, which in a few left the potential's cell as it was.", "In our tests the cohesive energies of 22 transition metals missed by 0.4 eV per atom on average, and a compound carries its elements' errors in proportion.", "A label such as Se1 counts that element's sites, in the structure's order.", "The formation energy is relative to fcc Pd (ferromagnetic in r²SCAN+rVV10, unlike the real metal; the moments lower that metal by about 10 meV per Pd atom), trigonal Se and solid Br₂."], "caution": "Some of these results are doubtful; see the notes after them.", "structure": {"cell": {"a": 4.367, "b": 7.592, "c": 8.025, "alpha": 66.25, "beta": 87.29, "gamma": 80.66}, "sites": [["Pd", "1a", 0, 0, 0], ["Se", "2i", 0.065, 0.5177, 0.7607], ["Se", "2i", 0.156, 0.73, 0.2859], ["Se", "2i", 0.1749, 0.2142, 0.4879], ["Br", "2i", 0.4026, 0.831, 0.8674]], "relaxed_in": "r²SCAN+rVV10", "before_relaxation": {"source": "a calculated one from the Materials Project", "space_group": "P-1", "cell": {"a": 4.595, "b": 7.666, "c": 8.084, "alpha": 66.06, "beta": 86.15, "gamma": 80.4}, "sites": [["Pd", "1a", 0, 0, 0], ["Se", "2i", 0.0537, 0.5177, 0.7577], ["Se", "2i", 0.153, 0.7316, 0.2822], ["Se", "2i", 0.1675, 0.2186, 0.4891], ["Br", "2i", 0.3856, 0.8358, 0.8638]]}}, "values": {"formation_energy_eV_per_atom": -0.169, "energy_above_hull_meV_per_atom": 4, "cohesive_energy_eV_per_atom": 2.79, "band_gap_eV": 0.94, "gap_is_direct": true, "least_direct_gap_eV": 0.94, "density_g_per_cm3": 5.11, "volume_Å3_per_atom": 26.7, "magnetic_order": "none", "dimensions_of_bonding": 1, "is_polar": false, "nearest_neighbours_Å": {"Se–Se": 2.34, "Pd–Se": 2.42, "Pd–Br": 2.46}, "neighbours": {"Pd": "2 Se at 2.42 Å and 4 Br (2 at 2.46 and 2 at 3.47 Å) [PdSe₂Br₂ square, angles 85 to 95°]", "Se1": "2 Se at 2.34 and 2.41 Å (98° apart)", "Se2": "2 Se at 2.39 and 2.41 Å and 1 Pd at 2.42 Å", "Se3": "2 Se at 2.34 and 2.39 Å (96° apart)", "Br": "2 Pd at 2.46 and 3.47 Å (93° apart)"}, "lowest_mixture_of_other_formulas": [{"formula": "PdSe8Br2", "space_group": "Pbca", "share_of_atoms": 0.815, "formation_energy_eV_per_atom": -0.142, "structure_is_by_analogy": true}, {"formula": "PdSe2Br2", "space_group": "C2/m", "share_of_atoms": 0.185, "formation_energy_eV_per_atom": -0.31, "structure_is_by_analogy": true}], "energy_above_that_mixture_meV_per_atom": 4}, "notes_on_the_results": {"notes": ["DFT reaches this structure both by itself and after a learned potential has taken the relaxation's first steps. No distortion of lower symmetry was looked for, except any that an order of spins or orbitals brings, so the crystal may be unstable against one.", "Through its 2 Se and 4 Br, Pd shares edges with 2 Pd.", "The strongest bonds, judged by their lengths, form chains, and the shortest contact between those is Se–Br at 3.39 Å.", "Another structure of this formula, one built by analogy in space group P2_1/c, lies 2 meV per atom above the crystal, which counts as a tie, and its volume is about 2% larger.", "No moments survive from a start with parallel spins.", "The band gap is direct, at the zone-boundary point k = (0.5, 0.5, 0.5). Here k is in the reciprocal axes of the conventional cell.", "In our tests on compounds of Rh, Ir, Pd, Pt or Au with oxygen or a halogen, so narrow a gap in r²SCAN+rVV10 was typically 45 to 65% narrower than HSE06's, which may itself be too wide."]}, "run_times": {"relaxation_and_ground_state": ["r²SCAN+rVV10 single point, 2 runs (9 atoms, 45 k-points, spin-polarised): 5 to 8 s each on 16 vCPUs (AMD EPYC).", "r²SCAN+rVV10 relaxation, 5 runs (9 atoms): from 8 s (30 k-points, 6 steps) to 20 s (45 k-points, 11 steps) on 16 vCPUs (AMD EPYC), summing to 58 s.", "r²SCAN+rVV10 single point with band energies, 3 runs (9 atoms, 96 k-points): from 10 s (bands at 45 k-points) to 22 s (bands at 288 k-points) on 16 vCPUs (AMD EPYC), summing to 43 s.", "Together these used 30 vCPU-minutes."]}}